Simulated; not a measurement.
{"material": "amorphous Ti₀.₉Ga₀.₁O₁.₉₅ on GaN", "family": "amorphous insulators on GaN and silicon carbide", "design": {"channel": "GaN", "host": "Ti", "guest": "Ga", "share": 0.1, "nitrogen": 0}, "what": "one periodic stack of amorphous Ti₀.₉Ga₀.₁O₁.₉₅ and GaN(0001), with two interfaces", "formula": "Ga124Ti34H18N120O83", "method": "Quenched from the melt with the learned potential PET-MAD, and partly relaxed in r²SCAN with the channel's inner planes held. The barriers use this stack's line-up, HSE06 edges for the channel, and dielectric-dependent PBE0 edges for the vibrating glass. The channel is two mirrored halves, whose backs are capped with hydrogen and face each other across a gap.", "check_against_measurements": {"summary": "Barriers for holes were compared with 18 photoemission values from three groups, mostly of simple oxides on GaN. A change of insulator within one group's values was 0.63 eV off, against 1.03 eV for predicting no change, but among the metal oxides alone it was hardly better than predicting no change. Barriers for electrons failed the same check (1.6 eV off, no better than no change), and oxynitrides, the interface's own dipole and the other properties are unchecked.", "properties": {"barrier for holes": {"bar": "missed, with an error in a change of 0.63 eV, where 0.5 was allowed and predicting no change gives 1.03", "least_change_taken_as_resolved": "0.65 eV"}}, "failed": {"barrier for electrons": "an error in a change of 1.63 eV, against a bar of 0.50 and 1.60 for predicting no change"}}, "known_limit": "Against 12 measured cases on GaN and SiC, ten of this method's conduction edges were within about 0.8 eV, as often high as low. MgO's was about 3 eV too low, and that of an oxide of Al and Ti 1.5 eV too high. So a change in the barrier for electrons between insulators was no better than predicting none.", "caveats": ["By our own rule, a cell is partly crystallised if its cations' strongest Bragg peak is over half a perfect crystal's. Glassy ones have 0.15 to 0.4 of it, and some lie between.", "The hybrid's gaps of these glasses can miss those of real films by about 2 eV either way. Silica's is 9.9 eV against a measured 8.9 (Afanas'ev and Stesmans, 2000), and MgO's barriers on GaN are 2.3 eV for holes and 0.1 for electrons, against a measured 1.2 and 2.8 (Supardan and colleagues, 2019)."], "against_photoemission": "This very pair wasn't compared. In the check's TiO₂ on GaN, the insulator's conduction edge over the channel's valence edge is 0.53 eV above one group's measured value, and the barrier for holes is 0.34 eV above one group's measured value. This design may miss by another amount.", "quench_ps": 13.8, "partly_crystallised": false, "strongest_bragg_peak_of_the_cations": 0.224, "barriers_ev": {"electrons": 0.45, "holes": 1.166}, "r2scan_gap_at_one_k_point_ev": 1.821, "largest_force_left_ev_angstrom": 0.104, "structure_from_learned_potential": {"lattice_angstrom": [[9.567, 5.524, 0.0], [-9.567, 5.524, 0.0], [0.0, 0.0, 45.706]], "sites_fractional": [["Ga", 0.9971, 0.4999, 0.6139], ["Ga", 0.1647, 0.836, 0.6139], ["Ga", 0.9993, 0.0019, 0.6129], ["Ga", 0.1642, 0.3333, 0.6133], ["Ga", 0.3322, 0.6677, 0.6107], ["Ga", 0.3322, 0.1697, 0.6134], ["Ga", 0.4968, 0.4995, 0.6128], ["Ga", 0.6628, 0.8348, 0.6152], ["Ga", 0.4959, 0.0031, 0.6122], ["Ga", 0.6649, 0.3357, 0.6131], ["Ga", 0.8341, 0.6707, 0.6155], ["Ga", 0.8303, 0.1672, 0.6137], ["N", 0.1638, 0.6689, 0.6001], ["N", 0.3299, 0.0021, 0.5995], ["N", 0.1655, 0.1682, 0.5995], ["N", 0.3297, 0.4979, 0.5984], ["N", 0.4983, 0.8369, 0.5991], ["N", 0.4977, 0.3339, 0.5988], ["N", 0.6644, 0.6687, 0.6011], ["N", 0.8316, 0.9999, 0.6003], ["N", 0.6646, 0.169, 0.5993], ["N", 0.8318, 0.5028, 0.6002], ["N", 0.0001, 0.8362, 0.5994], ["N", 0.9976, 0.3323, 0.6], ["Ga", 0.1658, 0.6671, 0.5571], ["Ga", 0.3326, 0.0002, 0.5569], ["Ga", 0.1667, 0.1669, 0.5569], ["Ga", 0.3329, 0.4989, 0.5564], ["Ga", 0.5006, 0.8341, 0.5567], ["Ga", 0.4997, 0.3332, 0.5567], ["Ga", 0.6668, 0.6673, 0.5578], ["Ga", 0.833, 0.9997, 0.5574], ["Ga", 0.6666, 0.1673, 0.5569], ["Ga", 0.8331, 0.5008, 0.5575], ["Ga", 0.9999, 0.8335, 0.5571], ["Ga", 0.9998, 0.3331, 0.5572], ["N", 0.0, 0.5, 0.5431], ["N", 0.1667, 0.8333, 0.5431], ["N", 0.0, 0.0, 0.5431], ["N", 0.1667, 0.3333, 0.5431], ["N", 0.3333, 0.6667, 0.5431], ["N", 0.3333, 0.1667, 0.5431], ["N", 0.5, 0.5, 0.5431], ["N", 0.6667, 0.8333, 0.5431], ["N", 0.5, 0.0, 0.5431], ["N", 0.6667, 0.3333, 0.5431], ["N", 0.8333, 0.6667, 0.5431], ["N", 0.8333, 0.1667, 0.5431], ["Ga", 0.0, 0.5, 0.5002], ["Ga", 0.1667, 0.8333, 0.5002], ["Ga", 0.0, 0.0, 0.5002], ["Ga", 0.1667, 0.3333, 0.5002], ["Ga", 0.3333, 0.6667, 0.5002], ["Ga", 0.3333, 0.1667, 0.5002], ["Ga", 0.5, 0.5, 0.5002], ["Ga", 0.6667, 0.8333, 0.5002], ["Ga", 0.5, 0.0, 0.5002], ["Ga", 0.6667, 0.3333, 0.5002], ["Ga", 0.8333, 0.6667, 0.5002], ["Ga", 0.8333, 0.1667, 0.5002], ["N", 0.1667, 0.6667, 0.4862], ["N", 0.3333, 1.0, 0.4862], ["N", 0.1667, 0.1667, 0.4862], ["N", 0.3333, 0.5, 0.4862], ["N", 0.5, 0.8333, 0.4862], ["N", 0.5, 0.3333, 0.4862], ["N", 0.6667, 0.6667, 0.4862], ["N", 0.8333, 1.0, 0.4862], ["N", 0.6667, 0.1667, 0.4862], ["N", 0.8333, 0.5, 0.4862], ["N", 0.0, 0.8333, 0.4862], ["N", 1.0, 0.3333, 0.4862], ["Ga", 0.1667, 0.6667, 0.4434], ["Ga", 0.3333, 1.0, 0.4434], ["Ga", 0.1667, 0.1667, 0.4434], ["Ga", 0.3333, 0.5, 0.4434], ["Ga", 0.5, 0.8333, 0.4434], ["Ga", 0.5, 0.3333, 0.4434], ["Ga", 0.6667, 0.6667, 0.4434], ["Ga", 0.8333, 1.0, 0.4434], ["Ga", 0.6667, 0.1667, 0.4434], ["Ga", 0.8333, 0.5, 0.4434], ["Ga", 0.0, 0.8333, 0.4434], ["Ga", 1.0, 0.3333, 0.4434], ["N", 0.0, 0.5, 0.4294], ["N", 0.1667, 0.8333, 0.4294], ["N", 0.0, 0.0, 0.4294], ["N", 0.1667, 0.3333, 0.4294], ["N", 0.3333, 0.6667, 0.4294], ["N", 0.3333, 0.1667, 0.4294], ["N", 0.5, 0.5, 0.4294], ["N", 0.6667, 0.8333, 0.4294], ["N", 0.5, 0.0, 0.4294], ["N", 0.6667, 0.3333, 0.4294], ["N", 0.8333, 0.6667, 0.4294], ["N", 0.8333, 0.1667, 0.4294], ["Ga", 0.0, 0.5, 0.3866], ["Ga", 0.1667, 0.8333, 0.3866], ["Ga", 0.0, 0.0, 0.3866], ["Ga", 0.1667, 0.3333, 0.3866], ["Ga", 0.3333, 0.6667, 0.3866], ["Ga", 0.3333, 0.1667, 0.3866], ["Ga", 0.5, 0.5, 0.3866], ["Ga", 0.6667, 0.8333, 0.3866], ["Ga", 0.5, 0.0, 0.3866], ["Ga", 0.6667, 0.3333, 0.3866], ["Ga", 0.8333, 0.6667, 0.3866], ["Ga", 0.8333, 0.1667, 0.3866], ["N", 0.1667, 0.6667, 0.3726], ["N", 0.3333, 1.0, 0.3726], ["N", 0.1667, 0.1667, 0.3726], ["N", 0.3333, 0.5, 0.3726], ["N", 0.5, 0.8333, 0.3726], ["N", 0.5, 0.3333, 0.3726], ["N", 0.6667, 0.6667, 0.3726], ["N", 0.8333, 1.0, 0.3726], ["N", 0.6667, 0.1667, 0.3726], ["N", 0.8333, 0.5, 0.3726], ["N", 0.0, 0.8333, 0.3726], ["N", 1.0, 0.3333, 0.3726], ["H", 0.3333, 1.0, 0.3503], ["H", 0.1667, 0.1667, 0.3503], ["H", 0.3333, 0.5, 0.3503], ["H", 0.5, 0.8333, 0.3503], ["H", 0.6667, 0.6667, 0.3503], ["H", 0.6667, 0.1667, 0.3503], ["H", 0.8333, 0.5, 0.3503], ["H", 0.0, 0.8333, 0.3503], ["H", 1.0, 0.3333, 0.3503], ["Ga", 0.9988, 0.5012, 0.0009], ["Ga", 0.1616, 0.8333, 0.0011], ["Ga", 0.9998, 0.002, 0.9994], ["Ga", 0.1641, 0.3336, 0.0008], ["Ga", 0.3291, 0.6699, 0.0003], ["Ga", 0.3298, 0.1687, 0.9998], ["Ga", 0.4985, 0.4988, 0.0001], ["Ga", 0.6585, 0.8294, 0.9993], ["Ga", 0.4992, 0.0021, 0.9992], ["Ga", 0.6624, 0.3306, 0.9997], ["Ga", 0.8283, 0.6695, 0.9979], ["Ga", 0.8312, 0.1689, 0.9999], ["N", 0.1629, 0.6669, 0.0153], ["N", 0.3314, 0.0015, 0.013], ["N", 0.1649, 0.1683, 0.015], ["N", 0.332, 0.5027, 0.0131], ["N", 0.4966, 0.8353, 0.0144], ["N", 0.4977, 0.3324, 0.0146], ["N", 0.6627, 0.6669, 0.0143], ["N", 0.8285, 0.9985, 0.0121], ["N", 0.6647, 0.1665, 0.0145], ["N", 0.8298, 0.5015, 0.0122], ["N", 0.9942, 0.8335, 0.0139], ["N", 0.9975, 0.3341, 0.0148], ["Ga", 0.1665, 0.6666, 0.0572], ["Ga", 0.3336, 0.0006, 0.0562], ["Ga", 0.1667, 0.1668, 0.057], ["Ga", 0.3336, 0.5006, 0.0563], ["Ga", 0.4999, 0.8338, 0.0566], ["Ga", 0.4998, 0.3331, 0.0567], ["Ga", 0.6665, 0.6668, 0.0565], ["Ga", 0.8327, 0.9996, 0.0559], ["Ga", 0.6664, 0.1666, 0.0567], ["Ga", 0.8327, 0.5006, 0.0559], ["Ga", 0.9987, 0.8331, 0.0564], ["Ga", 0.9998, 0.3334, 0.057], ["N", 0.0, 0.5, 0.0708], ["N", 0.1667, 0.8333, 0.0708], ["N", 0.0, 0.0, 0.0708], ["N", 0.1667, 0.3333, 0.0708], ["N", 0.3333, 0.6667, 0.0708], ["N", 0.3333, 0.1667, 0.0708], ["N", 0.5, 0.5, 0.0708], ["N", 0.6667, 0.8333, 0.0708], ["N", 0.5, 0.0, 0.0708], ["N", 0.6667, 0.3333, 0.0708], ["N", 0.8333, 0.6667, 0.0708], ["N", 0.8333, 0.1667, 0.0708], ["Ga", 0.0, 0.5, 0.1136], ["Ga", 0.1667, 0.8333, 0.1136], ["Ga", 0.0, 0.0, 0.1136], ["Ga", 0.1667, 0.3333, 0.1136], ["Ga", 0.3333, 0.6667, 0.1136], ["Ga", 0.3333, 0.1667, 0.1136], ["Ga", 0.5, 0.5, 0.1136], ["Ga", 0.6667, 0.8333, 0.1136], ["Ga", 0.5, 0.0, 0.1136], ["Ga", 0.6667, 0.3333, 0.1136], ["Ga", 0.8333, 0.6667, 0.1136], ["Ga", 0.8333, 0.1667, 0.1136], ["N", 0.1667, 0.6667, 0.1277], ["N", 0.3333, 1.0, 0.1277], ["N", 0.1667, 0.1667, 0.1277], ["N", 0.3333, 0.5, 0.1277], ["N", 0.5, 0.8333, 0.1277], ["N", 0.5, 0.3333, 0.1277], ["N", 0.6667, 0.6667, 0.1277], ["N", 0.8333, 1.0, 0.1277], ["N", 0.6667, 0.1667, 0.1277], ["N", 0.8333, 0.5, 0.1277], ["N", 0.0, 0.8333, 0.1277], ["N", 1.0, 0.3333, 0.1277], ["Ga", 0.1667, 0.6667, 0.1705], ["Ga", 0.3333, 1.0, 0.1705], ["Ga", 0.1667, 0.1667, 0.1705], ["Ga", 0.3333, 0.5, 0.1705], ["Ga", 0.5, 0.8333, 0.1705], ["Ga", 0.5, 0.3333, 0.1705], ["Ga", 0.6667, 0.6667, 0.1705], ["Ga", 0.8333, 1.0, 0.1705], ["Ga", 0.6667, 0.1667, 0.1705], ["Ga", 0.8333, 0.5, 0.1705], ["Ga", 0.0, 0.8333, 0.1705], ["Ga", 1.0, 0.3333, 0.1705], ["N", 0.0, 0.5, 0.1845], ["N", 0.1667, 0.8333, 0.1845], ["N", 0.0, 0.0, 0.1845], ["N", 0.1667, 0.3333, 0.1845], ["N", 0.3333, 0.6667, 0.1845], ["N", 0.3333, 0.1667, 0.1845], ["N", 0.5, 0.5, 0.1845], ["N", 0.6667, 0.8333, 0.1845], ["N", 0.5, 0.0, 0.1845], ["N", 0.6667, 0.3333, 0.1845], ["N", 0.8333, 0.6667, 0.1845], ["N", 0.8333, 0.1667, 0.1845], ["Ga", 0.0, 0.5, 0.2273], ["Ga", 0.1667, 0.8333, 0.2273], ["Ga", 0.0, 0.0, 0.2273], ["Ga", 0.1667, 0.3333, 0.2273], ["Ga", 0.3333, 0.6667, 0.2273], ["Ga", 0.3333, 0.1667, 0.2273], ["Ga", 0.5, 0.5, 0.2273], ["Ga", 0.6667, 0.8333, 0.2273], ["Ga", 0.5, 0.0, 0.2273], ["Ga", 0.6667, 0.3333, 0.2273], ["Ga", 0.8333, 0.6667, 0.2273], ["Ga", 0.8333, 0.1667, 0.2273], ["N", 0.1667, 0.6667, 0.2413], ["N", 0.3333, 1.0, 0.2413], ["N", 0.1667, 0.1667, 0.2413], ["N", 0.3333, 0.5, 0.2413], ["N", 0.5, 0.8333, 0.2413], ["N", 0.5, 0.3333, 0.2413], ["N", 0.6667, 0.6667, 0.2413], ["N", 0.8333, 1.0, 0.2413], ["N", 0.6667, 0.1667, 0.2413], ["N", 0.8333, 0.5, 0.2413], ["N", 0.0, 0.8333, 0.2413], ["N", 1.0, 0.3333, 0.2413], ["H", 0.3333, 1.0, 0.2636], ["H", 0.1667, 0.1667, 0.2636], ["H", 0.3333, 0.5, 0.2636], ["H", 0.5, 0.8333, 0.2636], ["H", 0.6667, 0.6667, 0.2636], ["H", 0.6667, 0.1667, 0.2636], ["H", 0.8333, 0.5, 0.2636], ["H", 0.0, 0.8333, 0.2636], ["H", 1.0, 0.3333, 0.2636], ["O", 0.4679, 0.4692, 0.6531], ["O", 0.4403, 0.0157, 0.7588], ["O", 0.104, 0.0526, 0.9029], ["O", 0.644, 0.863, 0.6544], ["O", 0.5157, 0.4841, 0.9603], ["O", 0.5987, 0.3017, 0.8096], ["Ti", 0.6466, 0.0103, 0.6704], ["O", 0.5252, 0.0022, 0.9588], ["O", 0.0421, 0.6996, 0.9076], ["O", 0.0375, 0.0352, 0.9605], ["Ti", 0.5956, 0.2387, 0.845], ["O", 0.5162, 0.0536, 0.8422], ["Ti", 0.1318, 0.3054, 0.8253], ["O", 0.0335, 0.3157, 0.8586], ["O", 0.8124, 0.0842, 0.7558], ["Ti", 0.6072, 0.9938, 0.7544], ["Ti", 0.3496, 0.7104, 0.7201], ["O", 0.027, 0.0196, 0.6541], ["Ti", 0.1417, 0.6837, 0.9389], ["Ti", 0.637, 0.6917, 0.8274], ["Ti", 0.2558, 0.8868, 0.7836], ["O", 0.8739, 0.4585, 0.7973], ["O", 0.3289, 0.1938, 0.9595], ["O", 0.3733, 0.5223, 0.7594], ["O", 0.9262, 0.3237, 0.7098], ["O", 0.3699, 0.8122, 0.8011], ["O", 0.6373, 0.3402, 0.6528], ["O", 0.4941, 0.375, 0.7577], ["O", 0.0374, 0.1298, 0.7105], ["Ti", 0.9597, 0.7082, 0.7353], ["O", 0.7401, 0.7858, 0.9064], ["O", 0.5974, 0.4887, 0.9101], ["O", 0.3218, 0.3375, 0.7003], ["O", 0.0265, 0.5064, 0.9601], ["O", 0.1752, 0.3235, 0.6549], ["O", 0.2739, 0.1358, 0.7494], ["Ti", 0.9393, 0.3944, 0.8774], ["Ti", 0.4667, 0.1868, 0.7432], ["Ti", 0.7112, 0.4261, 0.7788], ["O", 0.4635, 0.1651, 0.703], ["O", 0.0454, 0.2318, 0.9142], ["O", 0.1901, 0.024, 0.6967], ["Ti", 0.4514, 0.4602, 0.7893], ["O", 0.1378, 0.8076, 0.9618], ["Ti", 0.4615, 0.4206, 0.8799], ["O", 0.6085, 0.7889, 0.9594], ["O", 0.0044, 0.6247, 0.7079], ["O", 0.7953, 0.8508, 0.8125], ["Ti", 0.4958, 0.3299, 0.9373], ["Ti", 0.3183, 0.6315, 0.7854], ["O", 0.5133, 0.8164, 0.7445], ["Ti", 0.3299, 0.9874, 0.6797], ["O", 0.4644, 0.6327, 0.8076], ["Ti", 0.0215, 0.4841, 0.6913], ["O", 0.6553, 0.2747, 0.7537], ["O", 0.128, 0.8581, 0.7523], ["Ti", 0.0005, 0.3392, 0.9399], ["O", 0.3278, 0.4651, 0.8706], ["Ga", 0.5284, 0.9108, 0.8257], ["O", 0.3489, 0.2985, 0.9109], ["O", 0.1432, 0.3225, 0.9606], ["Ti", 0.1589, 0.1666, 0.6781], ["Ti", 0.4821, 0.826, 0.9376], ["O", 0.6841, 0.0387, 0.7101], ["Ti", 0.3018, 0.5982, 0.8898], ["Ti", 0.4527, 0.467, 0.7245], ["Ti", 0.1689, 0.759, 0.879], ["O", 0.2088, 0.543, 0.6994], ["Ti", 0.2685, 0.0877, 0.8442], ["O", 0.1609, 0.4957, 0.8066], ["O", 0.3426, 0.6384, 0.6497], ["O", 0.9757, 0.9855, 0.7656], ["O", 0.1066, 0.7324, 0.8022], ["O", 0.4671, 0.6826, 0.9114], ["O", 0.1203, 0.5, 0.9071], ["O", 0.8093, 0.5846, 0.7546], ["O", 0.3328, 0.1745, 0.6548], ["O", 0.7776, 0.3233, 0.8572], ["O", 0.5911, 0.4612, 0.7051], ["Ga", 1.0, 0.8465, 0.6724], ["O", 0.3214, 0.7052, 0.9607], ["O", 0.6524, 0.9777, 0.7938], ["O", 0.2768, 0.6901, 0.86], ["O", 0.6304, 0.2937, 0.9599], ["O", 0.1428, 0.1521, 0.8466], ["O", 0.271, 0.0236, 0.8071], ["O", 0.4837, 0.0111, 0.6538], ["O", 0.9878, 0.1813, 0.8051], ["O", 0.6384, 0.5533, 0.7992], ["O", 0.1734, 0.8644, 0.655], ["O", 0.0108, 0.5741, 0.8566], ["Ti", 0.331, 0.5071, 0.6722], ["O", 0.4549, 0.6184, 0.7043], ["Ti", 0.8576, 0.0092, 0.79], ["Ti", 0.6551, 0.1638, 0.9319], ["O", 0.5867, 0.8185, 0.8506], ["O", 0.6036, 0.5703, 0.8561], ["O", 0.858, 0.7037, 0.6541], ["O", 0.7991, 0.6826, 0.9586], ["O", 0.3013, 0.3392, 0.8098], ["Ti", 0.0318, 0.5618, 0.8167], ["Ga", 0.881, 0.1502, 0.7193], ["Ga", 0.684, 0.8922, 0.8864], ["O", 0.2964, 0.7816, 0.9107], ["O", 0.7943, 0.1488, 0.6533], ["O", 0.4348, 0.2543, 0.8578], ["O", 0.9467, 0.8368, 0.7121], ["O", 0.555, 0.21, 0.9105], ["O", 0.9979, 0.4837, 0.6532], ["Ti", 0.6622, 0.6634, 0.935], ["O", 0.2441, 0.6762, 0.7532], ["O", 0.8495, 0.0288, 0.8713], ["Ti", 0.5071, 0.3357, 0.6749], ["O", 0.3474, 0.8556, 0.7011], ["Ti", 0.1022, 0.0155, 0.7371], ["Ti", 0.1586, 0.1629, 0.9364], ["Ti", 0.0238, 0.1299, 0.8808], ["O", 0.6143, 0.9781, 0.9113], ["O", 0.2083, 0.9292, 0.8635], ["O", 0.839, 0.2071, 0.9601], ["O", 0.8467, 0.3061, 0.9116]]}, "structure_after_r2scan": {"lattice_angstrom": [[9.567, 5.524, 0.0], [-9.567, 5.524, 0.0], [0.0, 0.0, 45.706]], "sites_fractional": [["Ga", 0.0002, 0.499, 0.6145], ["Ga", 0.168, 0.8351, 0.6144], ["Ga", 0.0028, 0.0015, 0.6134], ["Ga", 0.167, 0.3323, 0.6139], ["Ga", 0.3351, 0.6662, 0.6115], ["Ga", 0.3355, 0.169, 0.6135], ["Ga", 0.4999, 0.4982, 0.613], ["Ga", 0.666, 0.8344, 0.6151], ["Ga", 0.4989, 0.0019, 0.6123], ["Ga", 0.6683, 0.3348, 0.6129], ["Ga", 0.8371, 0.67, 0.6156], ["Ga", 0.8328, 0.1662, 0.6138], ["N", 0.1671, 0.6681, 0.6005], ["N", 0.3328, 0.0014, 0.5997], ["N", 0.1686, 0.1678, 0.5997], ["N", 0.3324, 0.4967, 0.5987], ["N", 0.5007, 0.8356, 0.5993], ["N", 0.5008, 0.3331, 0.5989], ["N", 0.6671, 0.6679, 0.6012], ["N", 0.8351, 0.9995, 0.6004], ["N", 0.6671, 0.1676, 0.5993], ["N", 0.8354, 0.5022, 0.6003], ["N", 0.0035, 0.8361, 0.5997], ["N", 0.0005, 0.3316, 0.6003], ["Ga", 0.1663, 0.6671, 0.5574], ["Ga", 0.3329, 0.0001, 0.557], ["Ga", 0.167, 0.167, 0.5571], ["Ga", 0.3331, 0.4988, 0.5566], ["Ga", 0.5007, 0.8339, 0.5568], ["Ga", 0.4999, 0.3332, 0.5567], ["Ga", 0.6672, 0.6672, 0.5579], ["Ga", 0.8336, 0.9998, 0.5575], ["Ga", 0.6669, 0.1671, 0.5569], ["Ga", 0.8338, 0.5009, 0.5575], ["Ga", 0.0004, 0.8336, 0.5573], ["Ga", 0.0002, 0.3331, 0.5574], ["N", 0.0, 0.5, 0.5431], ["N", 0.1667, 0.8333, 0.5431], ["N", 0.0, 0.0, 0.5431], ["N", 0.1667, 0.3333, 0.5431], ["N", 0.3333, 0.6667, 0.5431], ["N", 0.3333, 0.1667, 0.5431], ["N", 0.5, 0.5, 0.5431], ["N", 0.6667, 0.8333, 0.5431], ["N", 0.5, 0.0, 0.5431], ["N", 0.6667, 0.3333, 0.5431], ["N", 0.8333, 0.6667, 0.5431], ["N", 0.8333, 0.1667, 0.5431], ["Ga", 0.0, 0.5, 0.5002], ["Ga", 0.1667, 0.8333, 0.5002], ["Ga", 0.0, 0.0, 0.5002], ["Ga", 0.1667, 0.3333, 0.5002], ["Ga", 0.3333, 0.6667, 0.5002], ["Ga", 0.3333, 0.1667, 0.5002], ["Ga", 0.5, 0.5, 0.5002], ["Ga", 0.6667, 0.8333, 0.5002], ["Ga", 0.5, 0.0, 0.5002], ["Ga", 0.6667, 0.3333, 0.5002], ["Ga", 0.8333, 0.6667, 0.5002], ["Ga", 0.8333, 0.1667, 0.5002], ["N", 0.1667, 0.6667, 0.4862], ["N", 0.3333, 1.0, 0.4862], ["N", 0.1667, 0.1667, 0.4862], ["N", 0.3333, 0.5, 0.4862], ["N", 0.5, 0.8333, 0.4862], ["N", 0.5, 0.3333, 0.4862], ["N", 0.6667, 0.6667, 0.4862], ["N", 0.8333, 1.0, 0.4862], ["N", 0.6667, 0.1667, 0.4862], ["N", 0.8333, 0.5, 0.4862], ["N", 0.0, 0.8333, 0.4862], ["N", 1.0, 0.3333, 0.4862], ["Ga", 0.1667, 0.6667, 0.4434], ["Ga", 0.3333, 1.0, 0.4434], ["Ga", 0.1667, 0.1667, 0.4434], ["Ga", 0.3333, 0.5, 0.4434], ["Ga", 0.5, 0.8333, 0.4434], ["Ga", 0.5, 0.3333, 0.4434], ["Ga", 0.6667, 0.6667, 0.4434], ["Ga", 0.8333, 1.0, 0.4434], ["Ga", 0.6667, 0.1667, 0.4434], ["Ga", 0.8333, 0.5, 0.4434], ["Ga", 0.0, 0.8333, 0.4434], ["Ga", 1.0, 0.3333, 0.4434], ["N", 0.0, 0.5, 0.4294], ["N", 0.1667, 0.8333, 0.4294], ["N", 0.0, 0.0, 0.4294], ["N", 0.1667, 0.3333, 0.4294], ["N", 0.3333, 0.6667, 0.4294], ["N", 0.3333, 0.1667, 0.4294], ["N", 0.5, 0.5, 0.4294], ["N", 0.6667, 0.8333, 0.4294], ["N", 0.5, 0.0, 0.4294], ["N", 0.6667, 0.3333, 0.4294], ["N", 0.8333, 0.6667, 0.4294], ["N", 0.8333, 0.1667, 0.4294], ["Ga", 0.0, 0.5, 0.3866], ["Ga", 0.1667, 0.8333, 0.3866], ["Ga", 0.0, 0.0, 0.3866], ["Ga", 0.1667, 0.3333, 0.3866], ["Ga", 0.3333, 0.6667, 0.3866], ["Ga", 0.3333, 0.1667, 0.3866], ["Ga", 0.5, 0.5, 0.3866], ["Ga", 0.6667, 0.8333, 0.3866], ["Ga", 0.5, 0.0, 0.3866], ["Ga", 0.6667, 0.3333, 0.3866], ["Ga", 0.8333, 0.6667, 0.3866], ["Ga", 0.8333, 0.1667, 0.3866], ["N", 0.1667, 0.6667, 0.3726], ["N", 0.3333, 1.0, 0.3726], ["N", 0.1667, 0.1667, 0.3726], ["N", 0.3333, 0.5, 0.3726], ["N", 0.5, 0.8333, 0.3726], ["N", 0.5, 0.3333, 0.3726], ["N", 0.6667, 0.6667, 0.3726], ["N", 0.8333, 1.0, 0.3726], ["N", 0.6667, 0.1667, 0.3726], ["N", 0.8333, 0.5, 0.3726], ["N", 0.0, 0.8333, 0.3726], ["N", 1.0, 0.3333, 0.3726], ["H", 0.3333, 1.0, 0.3503], ["H", 0.1667, 0.1667, 0.3503], ["H", 0.3333, 0.5, 0.3503], ["H", 0.5, 0.8333, 0.3503], ["H", 0.6667, 0.6667, 0.3503], ["H", 0.6667, 0.1667, 0.3503], ["H", 0.8333, 0.5, 0.3503], ["H", 0.0, 0.8333, 0.3503], ["H", 1.0, 0.3333, 0.3503], ["Ga", 0.0018, 0.5002, 0.0008], ["Ga", 0.1638, 0.8322, 0.0013], ["Ga", 0.0021, 0.0012, 1.0], ["Ga", 0.1667, 0.3324, 0.0012], ["Ga", 0.3316, 0.6691, 0.0007], ["Ga", 0.3325, 0.1678, 0.0003], ["Ga", 0.5008, 0.4973, 0.0001], ["Ga", 0.6605, 0.8275, 0.9995], ["Ga", 0.5024, 0.0007, 0.9993], ["Ga", 0.6649, 0.3292, 0.0], ["Ga", 0.8304, 0.6679, 0.9983], ["Ga", 0.834, 0.1682, 0.0001], ["N", 0.1652, 0.6661, 0.0153], ["N", 0.3343, 0.0004, 0.0129], ["N", 0.1675, 0.1674, 0.0152], ["N", 0.3346, 0.5018, 0.0131], ["N", 0.4994, 0.8343, 0.0145], ["N", 0.5003, 0.3315, 0.0147], ["N", 0.6647, 0.6653, 0.0144], ["N", 0.8306, 0.9975, 0.0122], ["N", 0.6673, 0.1653, 0.0145], ["N", 0.8327, 0.5002, 0.0123], ["N", 0.9966, 0.8325, 0.014], ["N", 0.0001, 0.3333, 0.0148], ["Ga", 0.1666, 0.6664, 0.0573], ["Ga", 0.3341, 0.0004, 0.0563], ["Ga", 0.167, 0.1668, 0.0572], ["Ga", 0.3339, 0.5005, 0.0564], ["Ga", 0.5002, 0.8338, 0.0568], ["Ga", 0.5001, 0.3332, 0.0569], ["Ga", 0.6666, 0.6666, 0.0566], ["Ga", 0.8327, 0.9995, 0.056], ["Ga", 0.6667, 0.1664, 0.0568], ["Ga", 0.8331, 0.5004, 0.056], ["Ga", 0.9989, 0.8329, 0.0566], ["Ga", 1.0, 0.3333, 0.0571], ["N", 0.0, 0.5, 0.0708], ["N", 0.1667, 0.8333, 0.0708], ["N", 0.0, 0.0, 0.0708], ["N", 0.1667, 0.3333, 0.0708], ["N", 0.3333, 0.6667, 0.0708], ["N", 0.3333, 0.1667, 0.0708], ["N", 0.5, 0.5, 0.0708], ["N", 0.6667, 0.8333, 0.0708], ["N", 0.5, 0.0, 0.0708], ["N", 0.6667, 0.3333, 0.0708], ["N", 0.8333, 0.6667, 0.0708], ["N", 0.8333, 0.1667, 0.0708], ["Ga", 0.0, 0.5, 0.1136], ["Ga", 0.1667, 0.8333, 0.1136], ["Ga", 0.0, 0.0, 0.1136], ["Ga", 0.1667, 0.3333, 0.1136], ["Ga", 0.3333, 0.6667, 0.1136], ["Ga", 0.3333, 0.1667, 0.1136], ["Ga", 0.5, 0.5, 0.1136], ["Ga", 0.6667, 0.8333, 0.1136], ["Ga", 0.5, 0.0, 0.1136], ["Ga", 0.6667, 0.3333, 0.1136], ["Ga", 0.8333, 0.6667, 0.1136], ["Ga", 0.8333, 0.1667, 0.1136], ["N", 0.1667, 0.6667, 0.1277], ["N", 0.3333, 1.0, 0.1277], ["N", 0.1667, 0.1667, 0.1277], ["N", 0.3333, 0.5, 0.1277], ["N", 0.5, 0.8333, 0.1277], ["N", 0.5, 0.3333, 0.1277], ["N", 0.6667, 0.6667, 0.1277], ["N", 0.8333, 1.0, 0.1277], ["N", 0.6667, 0.1667, 0.1277], ["N", 0.8333, 0.5, 0.1277], ["N", 0.0, 0.8333, 0.1277], ["N", 1.0, 0.3333, 0.1277], ["Ga", 0.1667, 0.6667, 0.1705], ["Ga", 0.3333, 1.0, 0.1705], ["Ga", 0.1667, 0.1667, 0.1705], ["Ga", 0.3333, 0.5, 0.1705], ["Ga", 0.5, 0.8333, 0.1705], ["Ga", 0.5, 0.3333, 0.1705], ["Ga", 0.6667, 0.6667, 0.1705], ["Ga", 0.8333, 1.0, 0.1705], ["Ga", 0.6667, 0.1667, 0.1705], ["Ga", 0.8333, 0.5, 0.1705], ["Ga", 0.0, 0.8333, 0.1705], ["Ga", 1.0, 0.3333, 0.1705], ["N", 0.0, 0.5, 0.1845], ["N", 0.1667, 0.8333, 0.1845], ["N", 0.0, 0.0, 0.1845], ["N", 0.1667, 0.3333, 0.1845], ["N", 0.3333, 0.6667, 0.1845], ["N", 0.3333, 0.1667, 0.1845], ["N", 0.5, 0.5, 0.1845], ["N", 0.6667, 0.8333, 0.1845], ["N", 0.5, 0.0, 0.1845], ["N", 0.6667, 0.3333, 0.1845], ["N", 0.8333, 0.6667, 0.1845], ["N", 0.8333, 0.1667, 0.1845], ["Ga", 0.0, 0.5, 0.2273], ["Ga", 0.1667, 0.8333, 0.2273], ["Ga", 0.0, 0.0, 0.2273], ["Ga", 0.1667, 0.3333, 0.2273], ["Ga", 0.3333, 0.6667, 0.2273], ["Ga", 0.3333, 0.1667, 0.2273], ["Ga", 0.5, 0.5, 0.2273], ["Ga", 0.6667, 0.8333, 0.2273], ["Ga", 0.5, 0.0, 0.2273], ["Ga", 0.6667, 0.3333, 0.2273], ["Ga", 0.8333, 0.6667, 0.2273], ["Ga", 0.8333, 0.1667, 0.2273], ["N", 0.1667, 0.6667, 0.2413], ["N", 0.3333, 1.0, 0.2413], ["N", 0.1667, 0.1667, 0.2413], ["N", 0.3333, 0.5, 0.2413], ["N", 0.5, 0.8333, 0.2413], ["N", 0.5, 0.3333, 0.2413], ["N", 0.6667, 0.6667, 0.2413], ["N", 0.8333, 1.0, 0.2413], ["N", 0.6667, 0.1667, 0.2413], ["N", 0.8333, 0.5, 0.2413], ["N", 0.0, 0.8333, 0.2413], ["N", 1.0, 0.3333, 0.2413], ["H", 0.3333, 1.0, 0.2636], ["H", 0.1667, 0.1667, 0.2636], ["H", 0.3333, 0.5, 0.2636], ["H", 0.5, 0.8333, 0.2636], ["H", 0.6667, 0.6667, 0.2636], ["H", 0.6667, 0.1667, 0.2636], ["H", 0.8333, 0.5, 0.2636], ["H", 0.0, 0.8333, 0.2636], ["H", 1.0, 0.3333, 0.2636], ["O", 0.4743, 0.465, 0.6532], ["O", 0.4626, 0.0129, 0.7587], ["O", 0.1087, 0.0411, 0.9041], ["O", 0.6506, 0.8617, 0.6544], ["O", 0.5168, 0.479, 0.9603], ["O", 0.6094, 0.2868, 0.8075], ["Ti", 0.6534, 0.0083, 0.6706], ["O", 0.5326, 0.9984, 0.959], ["O", 0.0511, 0.6912, 0.9073], ["O", 0.0384, 0.0313, 0.961], ["Ti", 0.6093, 0.2286, 0.8433], ["O", 0.5344, 0.0444, 0.8422], ["Ti", 0.1418, 0.2949, 0.8257], ["O", 0.0468, 0.3115, 0.8584], ["O", 0.8258, 0.0705, 0.7557], ["Ti", 0.6213, 0.9817, 0.7544], ["Ti", 0.3589, 0.7058, 0.7207], ["O", 0.0344, 0.0165, 0.6545], ["Ti", 0.1504, 0.6833, 0.9396], ["Ti", 0.6494, 0.6814, 0.8281], ["Ti", 0.2692, 0.877, 0.7833], ["O", 0.8863, 0.4563, 0.7973], ["O", 0.3324, 0.1902, 0.96], ["O", 0.3815, 0.5149, 0.7597], ["O", 0.9378, 0.3136, 0.7098], ["O", 0.3846, 0.8043, 0.8014], ["O", 0.6449, 0.3361, 0.6527], ["O", 0.5038, 0.3701, 0.7574], ["O", 0.0508, 0.1241, 0.7113], ["Ti", 0.9702, 0.7051, 0.7354], ["O", 0.7437, 0.779, 0.907], ["O", 0.6038, 0.4812, 0.9109], ["O", 0.3303, 0.3312, 0.7008], ["O", 0.0342, 0.5036, 0.9602], ["O", 0.1823, 0.3207, 0.6555], ["O", 0.2923, 0.1279, 0.7502], ["Ti", 0.9496, 0.3877, 0.8772], ["Ti", 0.4849, 0.1821, 0.7429], ["Ti", 0.7241, 0.4259, 0.7787], ["O", 0.4759, 0.16, 0.7024], ["O", 0.0548, 0.2264, 0.9142], ["O", 0.2045, 0.0242, 0.6973], ["Ti", 0.4607, 0.4509, 0.7892], ["O", 0.1419, 0.8059, 0.9619], ["Ti", 0.4721, 0.4084, 0.88], ["O", 0.611, 0.783, 0.9597], ["O", 0.0094, 0.6111, 0.7096], ["O", 0.8098, 0.8393, 0.8128], ["Ti", 0.5015, 0.3242, 0.938], ["Ti", 0.3296, 0.6224, 0.786], ["O", 0.5248, 0.8046, 0.7444], ["Ti", 0.3394, 0.9837, 0.6801], ["O", 0.476, 0.6231, 0.808], ["Ti", 0.0297, 0.4756, 0.6917], ["O", 0.673, 0.2816, 0.7518], ["O", 0.1418, 0.8513, 0.752], ["Ti", 0.0093, 0.3367, 0.94], ["O", 0.3396, 0.4551, 0.8702], ["Ga", 0.5426, 0.9001, 0.8255], ["O", 0.3573, 0.2882, 0.9101], ["O", 0.149, 0.3195, 0.9609], ["Ti", 0.1702, 0.1641, 0.6784], ["Ti", 0.4865, 0.8219, 0.9376], ["O", 0.6953, 0.0321, 0.7103], ["Ti", 0.3103, 0.584, 0.8899], ["Ti", 0.4626, 0.4619, 0.7246], ["Ti", 0.1835, 0.7551, 0.8797], ["O", 0.2174, 0.5377, 0.7004], ["Ti", 0.2818, 0.0813, 0.8437], ["O", 0.1724, 0.4889, 0.807], ["O", 0.349, 0.6362, 0.6503], ["O", 0.9948, 0.9797, 0.7666], ["O", 0.1216, 0.7276, 0.8028], ["O", 0.4695, 0.6727, 0.9125], ["O", 0.1297, 0.4927, 0.9073], ["O", 0.82, 0.589, 0.7556], ["O", 0.3398, 0.1723, 0.6549], ["O", 0.7898, 0.3162, 0.8562], ["O", 0.6004, 0.4561, 0.7049], ["Ga", 0.005, 0.842, 0.6721], ["O", 0.3258, 0.703, 0.9611], ["O", 0.6671, 0.9654, 0.7938], ["O", 0.2896, 0.6832, 0.8611], ["O", 0.6348, 0.2903, 0.9603], ["O", 0.1551, 0.1452, 0.8475], ["O", 0.2862, 0.0139, 0.807], ["O", 0.4897, 0.0072, 0.6537], ["O", 0.9961, 0.1712, 0.806], ["O", 0.6476, 0.5408, 0.7998], ["O", 0.1787, 0.8612, 0.6555], ["O", 0.0233, 0.5669, 0.8567], ["Ti", 0.3386, 0.5037, 0.6724], ["O", 0.4629, 0.6115, 0.7044], ["Ti", 0.8708, 0.9969, 0.7904], ["Ti", 0.6624, 0.158, 0.9322], ["O", 0.5991, 0.8084, 0.8508], ["O", 0.6177, 0.5605, 0.8564], ["O", 0.8624, 0.6984, 0.6542], ["O", 0.8011, 0.6753, 0.959], ["O", 0.3121, 0.3282, 0.8097], ["Ti", 0.0443, 0.5558, 0.817], ["Ga", 0.8923, 0.1403, 0.7194], ["Ga", 0.6946, 0.8885, 0.8865], ["O", 0.3067, 0.7841, 0.9116], ["O", 0.7993, 0.1476, 0.6535], ["O", 0.4495, 0.2439, 0.8569], ["O", 0.96, 0.8341, 0.7119], ["O", 0.5611, 0.2035, 0.9114], ["O", 0.0092, 0.483, 0.6536], ["Ti", 0.6644, 0.6563, 0.9356], ["O", 0.2571, 0.6753, 0.7542], ["O", 0.8601, 0.0239, 0.8715], ["Ti", 0.515, 0.3307, 0.6748], ["O", 0.3568, 0.8529, 0.7018], ["Ti", 0.1196, 0.0123, 0.7376], ["Ti", 0.1621, 0.1557, 0.9371], ["Ti", 0.0351, 0.1211, 0.8815], ["O", 0.6233, 0.9723, 0.9116], ["O", 0.2233, 0.9266, 0.8641], ["O", 0.8457, 0.2051, 0.96], ["O", 0.8557, 0.3019, 0.9113]]}, "definitions": "The barrier for holes is the channel's valence edge less the insulator's, and that for electrons is the insulator's conduction edge less the channel's. By our own rule, the glass's valence edge passes over one filled level for every 20 anions, which in oxides usually puts it 0.2 to 0.7 eV under the highest, and with nitrogen can put it further. Its conduction edge passes over up to as many empty levels that are spread over fewer than ten atoms.", "run_times": ["r²SCAN and HSE06 on the channel's crystal (4 atoms): 11 s on 16 vCPUs (Intel Xeon).", "melt, quench and vibrations of the glass with PET-MAD, 6 runs (106 atoms): 951 to 2,328 s each on 4 vCPUs (AMD EPYC, Intel Xeon).", "r²SCAN relaxation of the glass in the DFT code, 6 runs (106 atoms): 289 to 1,192 s each on 16 vCPUs (AMD EPYC, Intel Xeon).", "levels of the glass in the DFT code, once with HSE06 and twice with dielectric-dependent PBE0, 6 runs (106 atoms): 273 to 682 s each on 16 vCPUs (AMD EPYC, Intel Xeon).", "melt and quench of the insulator on the channel with PET-MAD, 10 runs (289 atoms): 696 to 1,691 s each on 16 vCPUs (AMD EPYC, Intel Xeon).", "r²SCAN relaxation of the stack in the DFT code, 10 runs (379 atoms): 372 to 1,015 s each on 16 vCPUs (AMD EPYC, Intel Xeon)."]}